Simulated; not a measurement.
{"formula": "NaPF6·H2O", "space_group": "Pnna", "property": "elastic stiffness", "method": {"name": "r²SCAN, from the stresses under small strains with the atoms relaxed, at 0 K", "program": "dft", "known_error": "In our tests of r²SCAN on semiconductors and insulators without moments, the bulk modulus was typically 6% from the measured one (167 crystals), and the shear modulus 4%, mostly too high (57)."}, "notes": ["The remaining notes are on the crystal's structure and ground state.", "The gap of a halide in r²SCAN is typically 25 to 35% too narrow, by our tests."], "caution": "Some of these results are doubtful; see the notes after them.", "values": {"bulk_modulus_GPa": null, "shear_modulus_GPa": null, "young_modulus_GPa": null, "poisson_ratio": null, "elastically_stable": null, "elastic_constants_GPa": null, "density_g_per_cm3": 2.5}, "measured": ["Measured on NaPF6(H2O) (phase not stated): density 2.369 g/cm³ (292 K).", "Measured on NaPF6(H2O) (orthorhombic): density 2.369 g/cm³."], "structure": {"cell": {"a": 10.398, "b": 7.873, "c": 6.044}, "sites": [["Na", "4d", 0.2289, 0.25, 0.25], ["H", "8e", 0.1764, 0.5105, 0.9276], ["P", "4a", 0, 0, 0], ["O", "4c", 0.25, 0, 0.4757], ["F", "8e", -0.0014, 0.5472, 0.7602], ["F", "8e", 0.0987, 0.6544, 0.4553], ["F", "8e", 0.1204, 0.1267, 0.9588]], "relaxed_in": "r²SCAN", "starting_structure": "a measured one from the Crystallography Open Database"}, "ground_state": {"method": "r²SCAN", "program": "dft", "energy_above_hull_meV_per_atom": 7, "magnetic_order": "none"}, "notes_on_the_results": {"notes": ["A strain of about 1% moves atoms by up to 0.38 Å, too far for the stresses to be taken as linear in it, so there are no reliable elastic constants. The crystal is very soft along that motion, or unstable. Atoms of the site F2, counting that element's sites in the structure's order, move furthest, one of them roughly along [1−11], under the strain ε₃ = −1%, ε₆ = +1.5% (x along a and y in the plane of a and b).", "A linear fit to the stresses all the same gives, in GPa, C₁₁ = 24.5, C₁₂ = 3.9, C₁₃ = 8.6, C₂₂ = 21.9, C₂₃ = 7.5, C₃₃ = 21.7, C₄₄ = 6.8, C₅₅ = 11.5, C₆₆ = −4.6 (atoms relaxed under strains of about 1%, x along a and y in the plane of a and b). By those the crystal would be mechanically unstable, but such a fit can't show that it is. These numbers may be far off, and don't count as results."]}, "run_times": {"this_property": ["r²SCAN relaxation in a fixed cell for the elastic constants, 6 runs (44 atoms, 54 k-points): from 34 s (6 steps) to 59 s (10 steps) on 16 vCPUs (AMD EPYC), summing to 4.5 min."]}}